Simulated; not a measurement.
{"formula": "Ta4Ru", "space_group": "I4/m", "property": "Bader charges", "method": {"name": "r²SCAN, with Bader's analysis of the density", "program": "our DFT code", "known_error": "In our tests on over 100 crystals, our DFT code's and VASP's mean charges of an element differed by 0.01 e in the median, and by about 0.3 e at most, in perchlorates, where our DFT code's match a calculation with all the electrons."}, "notes": ["A Bader charge is not an oxidation state: in a salt it's usually smaller, and in an alloy it also counts how the atoms share the space.", "Our own script averages the atoms' charges, and gives any maximum of the density on a bond between two like atoms of a non-metal or metalloid to those atoms.", "Electrons between the atoms, as in an electride, count as an atom's unless the density has a maximum there.", "The values leave out spin–orbit coupling."], "values": {"mean_charges_e": {"Ta": 0.33, "Ru": -1.32}, "mean_basin_volumes_Å3": {"Ta": 16.4, "Ru": 19.4}}, "structure": {"cell": {"a": 7.291, "c": 3.2}, "sites": [["Ta", "8h", 0.2057, 0.4042, 0], ["Ru", "2a", 0, 0, 0]], "relaxed_in": "r²SCAN", "starting_structure": "a calculated one from the Alexandria database"}, "ground_state": {"method": "r²SCAN", "program": "our DFT code", "energy_above_hull_meV_per_atom": 8, "magnetic_order": "none"}, "run_times": {"this_property": ["Our DFT code, r²SCAN single point with Bader charges (5 atoms, 1,029 k-points): 31 s on 4 vCPUs (AMD EPYC)."]}}